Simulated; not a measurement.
{"formula": "KWF5", "space_group": "C2/c", "property": "refractive index and optical absorption", "method": {"name": "r²SCAN+U by independent particles, moved to HSE06's gap, without excitons, local fields, phonons or spin–orbit coupling", "program": "dft", "known_error": "We have no test on magnets, and in our tests on 54 other crystals with direct gaps over 1.2 eV, it missed the refractive index measured below the gap by 3% on average."}, "notes": ["In a magnet one shift for all transitions is crude, and those within an ion's own shell, which colour many such crystals, are missing. If p, d or f levels of W form a band edge, spin–orbit coupling mixes them, which can brighten a weak or forbidden transition, though not one that parity forbids, and can shrink the spread between polarisations.", "Spin–orbit coupling, which is left out, may change the gap and this spectrum.", "The onsets share the error of HSE06's gap. In our one test on a magnet of a 4d or 5d metal HSE06's gap was about 2 eV wider than the measured one, and in 44 magnetic insulators of 3d metals it missed by 0.7 eV on average.", "Coordinates of k are in the reciprocal axes of the conventional cell.", "The remaining notes are on the crystal's structure and ground state.", "The gap in r²SCAN+U may be too narrow, but a U on Mo or W can also open a gap in a crystal that is really a metal.", "The magnetic orders were compared without spin–orbit coupling, which is strong on W, and can change which is lowest.", "r²SCAN+U can choose the wrong magnetic order, or give one to a crystal that really has none."], "caution": "Some of these results are doubtful; see the notes after them.", "values": {"refractive_index_at_long_wavelengths": 1.46, "electronic_permittivity": 2.13, "refractive_index_at_589_nm": 1.48, "refractive_index_at_589_nm_by_polarisation": {"along c": 1.45, "along b": 1.48, "perpendicular to the bc plane": 1.49}, "birefringence_at_long_wavelengths": 0.047, "birefringence_at_589_nm": 0.047, "abbe_number": null, "onset_of_direct_absorption_at_1_per_μm_eV": 4.23, "onset_above_band_gap_eV": 1.64, "onset_of_direct_absorption_at_10_per_μm_eV": 4.27, "direct_absorption_at_589_nm_per_μm": 0, "efficiency_of_an_ideal_solar_cell_0.5_μm_thick_by_direct_absorption_percent": 0.2}, "structure": {"cell": {"a": 9.971, "b": 7.339, "c": 8.012, "beta": 115.18}, "sites": [["K", "4e", 0, 0.4647, 0.25], ["W", "4a", 0, 0, 0], ["F", "4e", 0, 0.0759, 0.25], ["F", "8f", 0.0108, 0.262, 0.9692], ["F", "8f", 0.2136, 0.0145, 0.6152]], "relaxed_in": "r²SCAN+U (U = 3 eV on W)", "starting_structure": "a calculated one from the Alexandria database"}, "ground_state": {"method": "r²SCAN+U", "program": "dft", "energy_above_hull_meV_per_atom": 16, "magnetic_order": "antiferromagnetic"}, "notes_on_the_results": {"notes": ["Every transition is moved down by 0.14 eV, which makes the least direct gap 2.60 eV, as in HSE06. That is also its band gap, to within 0.02 eV.", "The transition across r²SCAN+U's least direct gap, at a point near k = (0.21, 0.34, 0.41), is forbidden or nearly so: its Kane energy 2|p|²/m is under 0.01 eV. No transition at that point up to 3.0 eV higher has a mean Kane energy of 1 eV.", "Direct absorption that is under 1 per μm, but can still matter in a thick piece, begins at the least direct gap of 2.60 eV.", "Some polarisation reaches 1 per μm at 3.59 eV, but from 5.14 to 5.85 eV none does, and only at 6.40 eV do they all. The first polarisation lies along c and the last along a, 67° apart. In between, the strongest absorption falls back to 0.00 per μm, at 3.78 eV.", "Up to 10 eV, the mean ε₂, smoothed by 0.1 eV, has peaks of 0.31 at 4.3 eV, 1.9 at 6.6 eV, 1.6 at 7.7 eV and 2.0 at 8.1 eV.", "The mean index rises by 0.0117 from 656 to 486 nm, for an Abbe number of 40.8, which doesn't count, since the crystal absorbs at or near those wavelengths.", "Sunlight (AM1.5G) offers 5.2 mA/cm² above the band gap of 2.59 eV, of which a film 500 nm thick on a mirror, with no reflection at its front, absorbs 0.1. With only the radiative loss of a perfect absorber with that gap, a film's efficiency would be 0.2%.", "A weaker band lies below the main absorption, and the onset at 1 per μm may be either's.", "The remaining notes are on the crystal's structure and ground state.", "The lowest calculated mixture of competing phases rests on the fitted energy of W, with which that metal's compounds are usually off by 0.1 eV for each of its atoms, and seldom by over 0.3. Alloys and other metal-rich compounds of W are left out in r²SCAN+U, and one of them might lower the mixture."]}, "run_times": {"this_property": ["HSE06 single point with band energies, 2 runs (14 atoms, 32 k-points, spin-polarised): 46 s (bands at 7 k-points) and 53 s (bands at 4 k-points) on 16 vCPUs (Intel Xeon).", "PBEsol+U single point, 2 runs (14 atoms, 12 k-points, spin-polarised): 14 to 16 s each on 4 vCPUs (Intel Xeon).", "PBEsol+U search for the lowest filling of the orbitals (14 atoms, 12 k-points, spin-polarised, light settings): 64 s on 4 vCPUs (Intel Xeon).", "r²SCAN+U single point with independent-particle optics (14 atoms, 144 k-points, 36-point k-mesh for the optics, 121 bands, k·p interpolation between the k-points, spin-polarised): 73 s on 16 vCPUs (Intel Xeon).", "r²SCAN+U single point with independent-particle optics (14 atoms, 144 k-points, 1 k-point for the optics, 36 empty bands, spin-polarised): 66 s on 16 vCPUs (Intel Xeon).", "Together these used 70 vCPU-minutes."]}}